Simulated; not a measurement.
{"formula": "CdI2", "space_group": "P-3m1", "property": "relaxed structure and formation energy", "method": {"name": "r²SCAN+rVV10", "program": "our DFT code", "known_error": "On layered crystals in our tests, it missed measured formation enthalpies by 0.08 eV per atom and volumes by 1.9% on average. Its competing phases and elements may have used any of our builds. Put on one zero, their energies agreed within 0.13 meV per atom in nine of ten, but about one magnetic run in fifty ended in another state."}, "notes": ["A learned potential took the relaxation's first steps, and DFT finished it. No distortion of lower symmetry was looked for, except any that an order of spins or orbitals brings, so the crystal may be unstable against one.", "The values with spin–orbit coupling rest on a further run, with no atom moved. All the others leave it out. In our tests on six compounds, our DFT code and VASP differed by 0.01 eV per atom on average in the coupling's effect on the formation energy.", "The hull is built from a list of measured and predicted phases of these elements, in the same method. Most of those were relaxed by a learned potential and then loosely by DFT, which in a few left the potential's cell as it was.", "A label such as Cd1 counts that element's sites, in the structure's order.", "The formation energy is relative to hcp Cd and solid I₂.", "The gap of a halide in r²SCAN+rVV10 is typically 25 to 35% too narrow, by our tests.", "With spin–orbit coupling a gap in r²SCAN+rVV10 is usually too narrow, so it needn't be nearer the real one than the gap without."], "structure": {"cell": {"a": 4.246, "c": 27.575}, "sites": [["Cd", "1a", 0, 0, 0], ["Cd", "1b", 0, 0, 0.5], ["Cd", "2d", "1/3", "2/3", 0.25], ["I", "2c", 0, 0, 0.1876], ["I", "2d", "1/3", "2/3", 0.4376], ["I", "2d", "1/3", "2/3", 0.6877], ["I", "2d", "1/3", "2/3", 0.9376]], "relaxed_in": "r²SCAN+rVV10", "before_relaxation": {"source": "a calculated one from the Materials Project", "space_group": "P-3m1", "cell": {"a": 4.286, "c": 29.107}, "sites": [["Cd", "1a", 0, 0, 0], ["Cd", "1b", 0, 0, 0.5], ["Cd", "2d", "1/3", "2/3", 0.2499], ["I", "2c", 0, 0, 0.1908], ["I", "2d", "1/3", "2/3", 0.4411], ["I", "2d", "1/3", "2/3", 0.6909], ["I", "2d", "1/3", "2/3", 0.9411]]}}, "values": {"formation_energy_eV_per_atom": -0.71, "energy_above_hull_meV_per_atom": 0, "cohesive_energy_eV_per_atom": 2.12, "band_gap_eV": 2.65, "gap_is_direct": false, "least_direct_gap_eV": 2.8, "density_g_per_cm3": 5.65, "volume_Å3_per_atom": 35.88, "magnetic_order": "none", "formation_energy_with_spin_orbit_eV_per_atom": -0.696, "band_gap_with_spin_orbit_eV": 2.35, "least_direct_gap_with_spin_orbit_eV": 2.58, "dimensions_of_bonding": 2, "is_polar": false, "nearest_neighbours_Å": {"Cd–I": 2.99}, "neighbours": {"Cd1, Cd2 and Cd3": "6 I at 2.99 Å [CdI₆ octahedron]", "I1, I2, I3 and I4": "3 Cd at 2.99 Å"}, "lowest_mixture_of_other_formulas": [{"formula": "Cd13I28", "space_group": "P3m1", "share_of_atoms": 0.911, "formation_energy_eV_per_atom": -0.645, "structure_is_from": "the Materials Project"}, {"formula": "CdI", "space_group": "P-3m1", "share_of_atoms": 0.089, "formation_energy_eV_per_atom": -0.476, "structure_is_from": "Alexandria"}], "energy_above_that_mixture_meV_per_atom": -80}, "measured": ["Measured on CdI2 (4-layer polytype, P-3m1): band gap 2.93 eV (film, 250 nm, 295 K, optical absorption).", "Measured on CdI2 (4-layer polytype, P-3m1): band gap 3.1 eV (film, 150 nm, 295 K, optical absorption).", "Measured on CdI2 (phase not stated): cohesive energy 1.77 eV per atom.", "Measured on CdI2 (CdI2 type, P-3m1): cohesive energy 126 kcal/mol.", "Measured on CdI2 (α): density 5.67 g/cm³.", "Measured on CdI2 (hexagonal): density 5.64 g/cm³ (298 K).", "Measured on CdI2 (α, hexagonal): density 5.67 g/cm³ (303 K).", "Measured on CdI2 (CdI2 type, P-3m1): formation enthalpy -203 kJ/mol.", "Measured on CdI2 (CdI2 type, P-3m1): formation enthalpy -48 kcal/mol (298 K).", "Measured on CdI2 (phase not stated): formation enthalpy -48.8 kcal/mol (298 K).", "Measured on CdI2 (4-layer polytype, P-3m1): smallest direct gap 3.6 eV (film, 150 nm, 295 K, optical absorption).", "Measured on CdI2 (P3m1): volume 35.47 Å³/atom (diffraction).", "Measured on CdI2 (P3m1): volume 35.48 Å³/atom (diffraction)."], "notes_on_the_results": {"notes": ["Through its 6 I, each Cd shares edges with 6 Cd.", "The strongest bonds, judged by their lengths, form layers, and the shortest contact between those is I–I at 4.24 Å.", "Another structure of this formula, one from the Materials Project in space group P6_3mc, is level with the crystal, and has nearly the same volume.", "No moments survive from a start with parallel spins.", "The band gap is indirect, from a point near k = (0.1, 0, 0.04) to M. The least direct gap lies at M. Here k is in the reciprocal axes of the conventional cell."]}, "run_times": {"relaxation_and_ground_state": ["The learned potential PET-MAD, first guess at the structure, which DFT may not use (12 atoms): 11 s on 4 vCPUs (Intel Xeon).", "Our DFT code, r²SCAN+rVV10 single point, 2 runs (12 atoms): 8 s (25 k-points) and 15 s (27 k-points, spin-polarised) on 4 vCPUs (AMD EPYC).", "Our DFT code, r²SCAN+rVV10 relaxation (12 atoms, 27 k-points, 6 steps): 18 s on 4 vCPUs (AMD EPYC).", "Our DFT code, r²SCAN+rVV10 relaxation (12 atoms, 144 k-points, 2 steps): 10 s on 16 vCPUs (AMD EPYC).", "Our DFT code, r²SCAN+rVV10 single point with band energies (12 atoms, 27 k-points, bands at 27 k-points): 8 s on 16 vCPUs (AMD EPYC).", "Our DFT code, r²SCAN+rVV10 single point with band energies, 2 runs (12 atoms, 27 k-points): 11 s (bands at 11 k-points) and 12 s (bands at 16 k-points) on 4 vCPUs (AMD EPYC).", "Our DFT code, r²SCAN+rVV10+SOC single point with band energies, 2 runs (12 atoms, 25 k-points): 11 s (with a search for the band edges over many further k-points) and 12 s (bands at 9 k-points) on 16 vCPUs (AMD EPYC).", "Together these used 16 vCPU-minutes."]}}